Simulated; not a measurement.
{"formula": "CoSO4·H2O", "space_group": "C2/c", "property": "magnetic ordering temperature, exchange couplings and magnons", "method": {"name": "r²SCAN+U (U = 2.3 eV on Co) fit to collinear orders' energies, with a classical Monte Carlo", "program": "The DFT code and UppASD 6.0.2", "known_error": "On oxides and fluorides with a U it was mostly too low, and came within a quarter of the measured ordering temperature for 7 of 9 in our first test but only 1 of 11 in a second, where it gave 0.1 to 2 times the measured one, and it was far too high for a ferromagnetic iodide."}, "notes": ["The couplings are from the energies of collinear orders, with the relaxed crystal held. 16 runs were made, in cells of up to 36 atoms. The k-meshes have 30 to 63 points.", "The magnons are from linear spin-wave theory without anisotropy.", "The Curie–Weiss temperature is much rougher than an ordering temperature, and can have the wrong sign where couplings compete.", "A coupling's neighbours are the number of such pairs that an atom of its first site has, on average.", "With the same couplings, quantum spins S would have mean-field and Curie–Weiss temperatures (S + 1)/S times as large as these classical ones.", "With a U the couplings and magnons may still be too strong. Classical spins order too low, which can hide that in the temperature.", "The remaining notes are on the crystal's structure and ground state.", "In our tests on oxides, the gap in r²SCAN with a U missed measured ones by 0.5 eV on average, and was about as often too wide as too narrow.", "r²SCAN+U can choose the wrong magnetic order, or give one to a crystal that really has none."], "values": {"neel_temperature_K": 17, "mean_field_temperature_K": 23, "curie_weiss_temperature_K": -21, "model_keeps_the_order": true, "magnon_bandwidth_meV": 4.2, "fastest_magnon_speed_km_per_s": 1.8, "slowest_magnon_speed_km_per_s": 1.4, "mean_spins_with_what_they_induce_μB": {"Co": 3.0}, "chief_couplings": [{"pair": "Co–Co", "distance_Å": 3.79, "neighbours": 2, "spins": "opposed", "J_meV": -1.43}, {"pair": "Co–Co", "distance_Å": 5.17, "neighbours": 2, "spins": "opposed", "J_meV": -0.99}, {"pair": "Co–Co", "distance_Å": 5.17, "neighbours": 2, "spins": "opposed", "J_meV": -0.04}, {"pair": "Co–Co", "distance_Å": 5.36, "neighbours": 4, "spins": "parallel", "J_meV": 0.07}, {"pair": "Co–Co", "distance_Å": 6.09, "neighbours": 2, "spins": "opposed", "J_meV": -0.38}, {"pair": "Co–Co", "distance_Å": 6.9, "neighbours": 2, "spins": "parallel", "J_meV": 0.0}]}, "structure": {"cell": {"a": 6.897, "b": 7.704, "c": 7.446, "beta": 116.34}, "sites": [["Co", "4c", 0.25, 0.25, 0], ["H", "8f", 0.0856, 0.0388, 0.7045], ["S", "4e", 0, 0.408, 0.25], ["O", "4e", 0, 0.8866, 0.25], ["O", "8f", 0.0172, 0.2987, 0.0959], ["O", "8f", 0.1962, 0.4798, 0.8428]], "relaxed_in": "r²SCAN+U (U = 2.3 eV on Co)", "starting_structure": "a measured one from the Crystallography Open Database"}, "ground_state": {"method": "r²SCAN+U", "program": "dft", "energy_above_hull_meV_per_atom": 0, "magnetic_order": "antiferromagnetic"}, "notes_on_the_results": {"notes": ["They are fitted to E = −Σ J e·e over pairs of unit vectors, so a positive J favours parallel spins. There are 7 couplings, out to 7.4 Å, which take in those of longer bonds. Of the couplings, 1 is too small to tell from none, and taken as none. The fit has no separate term for one bond within that reach. The fit misses the energies by 0.00 meV per spin, where those energies span 5.7 meV per spin.", "All of one atom's couplings add up to: Co +5.97 meV. In such a sum each counts as positive where it favours this order. In the model, parallel spins lie 5.7 meV per spin above this order, with the structure held.", "In the model this order is stable against every small turn, so no spiral, canting or other order lies lower."]}, "run_times": {"this_property": ["r²SCAN+U single point, 15 runs (spin-polarised): from 10 s (36 atoms, 36 k-points) to 23 s (36 atoms, 30 k-points) on 16 vCPUs (AMD EPYC), summing to 3.7 min.", "r²SCAN+U single point (18 atoms, 63 k-points, spin-polarised): 29 s on 4 vCPUs (Intel Xeon).", "UppASD, classical Heisenberg Monte Carlo temperature scan with the model's ground state and spin waves (4 spins and 28 couplings per cell, supercells of some thousands of spins): 27 s on 16 vCPUs (AMD EPYC).", "Together these used 69 vCPU-minutes."]}}